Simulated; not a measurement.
{"formula": "Na2Zn3(SeO3)4", "space_group": "C2/c", "property": "a calculation that gave no result", "of": "a U for most anions' p and metals' d shells, and the gap", "method": {"name": "ACBN0, starting from the crystal as relaxed in r²SCAN", "program": "Octopus 16.4", "in_general": "ACBN0 gives most anions' p shells and most metals' filled or filling d shells a U, from their Hartree–Fock energy, self-consistently in PBEsol without spin–orbit coupling. Its orbitals aren't orthogonalised, which can change gaps by 1 eV. A magnet starts from its ground state's order, and its orbitals' states aren't searched. On 67 crystals, four magnetic, our tests missed measured gaps by 0.5 eV on average, and by up to 2.4. Our own scripts read the gaps from them."}, "notes": ["Its times may leave out other runs that it had begun."], "structure": {"cell": {"a": 12.209, "b": 6.704, "c": 14.573, "beta": 90.2}, "sites": [["Na", "8f", 0.1266, 0.1345, 0.465], ["Zn", "4e", 0, 0.2315, 0.25], ["Zn", "8f", 0.0075, 0.3122, 0.868], ["Se", "8f", 0.1403, 0.33, 0.0682], ["Se", "8f", 0.1813, 0.1014, 0.7313], ["O", "8f", 0.0301, 0.4009, 0.14], ["O", "8f", 0.0679, 0.2107, 0.9845], ["O", "8f", 0.0982, 0.0879, 0.6368], ["O", "8f", 0.1274, 0.3088, 0.7808], ["O", "8f", 0.1283, 0.0892, 0.2964], ["O", "8f", 0.1752, 0.4515, 0.524]], "relaxed_in": "r²SCAN", "starting_structure": "a measured one from the Crystallography Open Database"}, "notes_on_the_results": {"notes": ["The calculation was stopped at our limit on time or memory, which doesn't show that ACBN0 fails here."]}, "run_times": {"this_calculation": ["Octopus, PBEsol ACBN0 self-consistent DFT+U ground state, unfinished (42 atoms, 2×2×2 k-mesh, 42×42×86 real-space grid): 6.3 min on 32 vCPUs (Intel Xeon)."]}}